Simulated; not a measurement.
{"formula": "Pr2SiO4(CN2)", "space_group": "P-1", "property": "dielectric response", "method": {"name": "r²SCAN perturbation theory, at 0 K", "program": "our DFT code", "known_error": "In our tests against measurements, in r²SCAN, electronic permittivities of main-group and closed-shell compounds were typically 4% too high (65 crystals), and static ones under 20 were 4% off (85, mostly measured at room temperature); in oxides with 4f in the core, three electronic ones were within 7% and four static ones under 30 were 1 to 22% off."}, "notes": ["The indices and the reflectance, at normal incidence, hold well below the gap and above the vibrations, and the polarisability is by Clausius and Mossotti's relation. A single permittivity is a mean over directions, and the single index and the reflectance follow from the mean electronic permittivity. The principal indices are listed lowest first, and the birefringence is their spread.", "Tensors have x along a and y in the plane of a and b, and a Born tensor is that of the atom at its site's listed position, with a row for each direction of the field. An element's sites are numbered in the structure's order.", "The listed frequencies are harmonic, at Γ and transverse, with each degenerate set given once. Stability away from Γ wasn't calculated.", "The remaining notes are on the crystal's structure and ground state.", "Pr is calculated as trivalent, with its 4f electrons held in the core, so their moment and levels are left out. Its PAW file is pslibrary's, regenerated with an added f projector that was set by agreement with VASP.", "Pr's filled 4f level can really lie above the anions' bands, and narrow the gap greatly.", "The gap in r²SCAN is usually too narrow, unless a real 4f level lies inside it."], "values": {"static_permittivity": 11.9, "electronic_permittivity": 3.75, "ionic_permittivity": 8.14, "refractive_index": 1.94, "principal_refractive_indices": [1.837, 1.862, 2.101], "birefringence": 0.264, "reflectance_below_the_gap": 0.102, "electronic_polarisability_Å3_per_formula_unit": 15.6, "static_permittivity_tensor": [[12.2, 1.0, -0.3], [1.0, 11.1, -0.3], [-0.3, -0.3, 12.4]], "electronic_permittivity_tensor": [[4.01, 0.4, 0.24], [0.4, 3.72, 0.23], [0.24, 0.23, 3.53]], "born_charges_e": [{"site": "Pr1", "mean": 4.07, "tensor": [[4.18, 0.47, 0.17], [0, 4.16, 0.47], [-0.17, 0.45, 3.86]]}, {"site": "Pr2", "mean": 4.05, "tensor": [[4.15, -0.22, -0.06], [0.29, 3.84, -0.08], [0.31, -0.05, 4.16]]}, {"site": "Si", "mean": 3.06, "tensor": [[3.36, -0.04, 0.28], [0.12, 2.81, 0.14], [0.32, 0.17, 3.0]]}, {"site": "C", "mean": 1.66, "tensor": [[2.74, 2.41, 1.37], [2.26, 1.7, 1.04], [1.27, 1.05, 0.54]]}, {"site": "O1", "mean": -2.08, "tensor": [[-2.22, 0.03, 0.13], [0.07, -2.05, -0.46], [0.18, -0.51, -1.97]]}, {"site": "O2", "mean": -2.11, "tensor": [[-2.25, -0.09, -0.14], [-0.1, -1.93, 0.02], [-0.12, 0.01, -2.14]]}, {"site": "O3", "mean": -2.16, "tensor": [[-2.09, -0.31, -0.12], [-0.49, -2.48, -0.35], [-0.14, -0.29, -1.89]]}, {"site": "O4", "mean": -2.07, "tensor": [[-2.13, 0.07, -0.48], [0.09, -1.28, 0.2], [-0.46, 0.21, -2.81]]}, {"site": "N1", "mean": -2.19, "tensor": [[-2.92, -1.01, -0.58], [-1.16, -2.49, -0.56], [-0.66, -0.57, -1.15]]}, {"site": "N2", "mean": -2.23, "tensor": [[-2.83, -1.31, -0.57], [-1.06, -2.27, -0.41], [-0.53, -0.48, -1.6]]}], "infrared_active_frequencies_cm-1": [100, 106, 123, 142, 171, 181, 202, 234, 245, 260, 271, 281, 293, 352, 381, 472, 482, 509, 564, 656, 684, 839, 864, 876, 1016, 1319, 2044], "permittivity_that_each_adds": [1.31, 0.06, 0.05, 0.08, 0.39, 1.2, 1.73, 0.67, 0.03, 0.24, 1.18, 0.13, 0.11, 0.07, 0.05, 0.02, 0.1, 0.1, 0.09, 0.02, 0.02, 0.05, 0.07, 0.14, 0.12, 0.0, 0.12], "other_optical_frequencies_cm-1": [63, 92, 107, 115, 134, 150, 170, 179, 197, 221, 230, 252, 263, 284, 291, 298, 361, 380, 452, 505, 518, 574, 662, 684, 845, 878, 902, 1004, 1321, 2056], "highest_polar_longitudinal_frequency_cm-1": 2131}, "structure": {"cell": {"a": 6.485, "b": 6.746, "c": 6.784, "alpha": 86.23, "beta": 72.9, "gamma": 74.18}, "sites": [["Pr", "2i", 0.0455, 0.1786, 0.2149], ["Pr", "2i", 0.4362, 0.2637, 0.6696], ["Si", "2i", 0.457, 0.7988, 0.8126], ["C", "2i", 0.0637, 0.6786, 0.3052], ["O", "2i", 0.2252, 0.9836, 0.8852], ["O", "2i", 0.3632, 0.1111, 0.372], ["O", "2i", 0.3866, 0.6333, 0.697], ["O", "2i", 0.4116, 0.2728, 0.0182], ["N", "2i", 0.0217, 0.4334, 0.76], ["N", "2i", 0.1407, 0.7979, 0.3735]], "relaxed_in": "r²SCAN", "starting_structure": "a calculated one from the Materials Project"}, "ground_state": {"method": "r²SCAN", "program": "our DFT code", "energy_above_hull_meV_per_atom": 0, "magnetic_order_without_4f_moments": "none"}, "notes_on_the_results": {"notes": ["Of the 8.14 that the ions add to the mean permittivity, 1.73 comes from the vibration at 202 cm⁻¹ (kinetic energy 37% O, 25% Pr, 19% N and 12% Si), 1.31 from that at 100 cm⁻¹ (67% N and 17% C) and 1.20 from that at 181 cm⁻¹ (41% O, 25% N and 19% Pr). The polar vibrations' mean frequency, weighted by what each adds and taken over inverse squares, is 173 cm⁻¹.", "The lowest optical vibration's kinetic energy is 80% Pr, and the highest one's 71% C and 29% N.", "The structure's symmetry forbids piezoelectricity."]}, "run_times": {"this_property": ["Our DFT code, r²SCAN DFPT Γ-point phonons, permittivity and Born charges with their ground state (20 atoms, 36 k-points, 4×4×4 k-mesh for the field's response in a reduced basis): 12 min on 16 vCPUs (AMD EPYC)."]}}